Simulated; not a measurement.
{"formula": "KPbSb", "space_group": "P6_3mc", "property": "refractive index and optical absorption", "method": {"name": "r²SCAN+rVV10 by independent particles, moved to HSE06's gap, without excitons, local fields, phonons or spin–orbit coupling", "program": "dft", "known_error": "In our test on PbTe, whose gap spin–orbit coupling nearly closes, this method falsely made it a solar cell of 28% efficiency."}, "notes": ["The onsets share the error of HSE06's gap. In our tests on 56 compounds of Tl, Pb or Bi, HSE06 without spin–orbit coupling missed the measured gap by 0.5 eV on average, and was usually too wide.", "Coordinates of k are in the reciprocal axes of the conventional cell.", "The remaining notes are on the crystal's structure and ground state.", "The ground state's two gaps alone don't show whether spin–orbit coupling has inverted the bands.", "Without spin–orbit coupling, the gap in r²SCAN+rVV10 of a compound of Pb, Bi or Po can be far wider than the real one, as it is in PbTe and Bi₂Te₃.", "With spin–orbit coupling a gap in r²SCAN+rVV10 is usually too narrow, unless the bands are inverted, so it needn't be nearer the real one than the gap without."], "caution": "Some of these results are doubtful; see the notes after them.", "values": {"refractive_index_at_long_wavelengths": 3.48, "electronic_permittivity": 12.1, "refractive_index_at_589_nm": 4.3, "refractive_index_at_589_nm_by_polarisation": {"across c": 4.85, "along c": 2.91}, "birefringence_at_long_wavelengths": 0.57, "birefringence_at_589_nm": 1.942, "abbe_number": null, "onset_of_direct_absorption_at_1_per_μm_eV": 0.83, "onset_above_band_gap_eV": 0.18, "onset_of_direct_absorption_at_10_per_μm_eV": 1.53, "direct_absorption_at_589_nm_per_μm": 36, "efficiency_of_an_ideal_solar_cell_0.5_μm_thick_by_direct_absorption_percent": 17.9}, "structure": {"cell": {"a": 4.538, "c": 12.537}, "sites": [["K", "2b", "1/3", "2/3", 0], ["Pb", "2a", 0, 0, 0.2033], ["Sb", "2b", "1/3", "2/3", 0.319]], "relaxed_in": "r²SCAN+rVV10", "starting_structure": "a calculated one, made by putting other elements into a structure from the Materials Project or the Crystallography Open Database and relaxing it with the learned potential PET-OMat"}, "ground_state": {"method": "r²SCAN+rVV10", "program": "dft", "energy_above_hull_meV_per_atom": 0, "magnetic_order": "none"}, "notes_on_the_results": {"notes": ["Spin–orbit coupling takes much of HSE06's gap, so this spectrum, which lacks it, may be far from the real one.", "Every transition is moved up by 0.10 eV, which makes the least direct gap 0.83 eV, as in HSE06. The band gap in HSE06 is 0.65 eV, and without phonons nothing is absorbed between the two.", "The transition across r²SCAN+rVV10's least direct gap, at a point near k = (0.05, 0, 0), is allowed: its Kane energy 2|p|²/m is 2.24 eV, as a mean over polarisations (2.0 across c and 2.7 along c).", "Up to 8 eV, the mean ε₂, smoothed by 0.1 eV, has peaks of 14 at 2.2 eV, 18 at 3.3 eV and 1.9 at 7.1 eV.", "Light of 589 nm lies above the direct gap, so the index there is the real part of a complex one, which we haven't tested and which can change fast with the wavelength. The mean index doesn't rise from 656 nm to 486, where it is 4.37 and 3.40, so it has no Abbe number.", "Sunlight (AM1.5G) offers 61.1 mA/cm² above the band gap of 0.65 eV, of which a film 500 nm thick on a mirror, with no reflection at its front, absorbs 52.1 by direct transitions. With only the radiative loss of a perfect absorber with that gap, a film's efficiency would be 17.9%.", "Spin–orbit coupling, which is left out, narrows the least direct gap by 0.54 eV, and may move the onsets by as much. A solar cell's efficiency could be far from this one.", "Spin–orbit coupling may invert these bands, which would make this spectrum's edge false."]}, "run_times": {"this_property": ["HSE06 single point with band energies (6 atoms, 108 k-points, bands at 3 k-points): 34 s on 16 vCPUs (AMD EPYC).", "r²SCAN+rVV10 single point with independent-particle optics (6 atoms, 192 k-points, 77 bands, k·p interpolation between the k-points): 31 s on 4 vCPUs (AMD EPYC).", "r²SCAN+rVV10 single point with independent-particle optics (6 atoms, 192 k-points, 1 k-point for the optics, 11 empty bands): 18 s on 4 vCPUs (AMD EPYC).", "Together these used 12 vCPU-minutes."]}}